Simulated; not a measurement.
{"formula": "Cr3P", "space_group": "I-4", "property": "a calculation that gave no result", "of": {"calculation": "magnetocrystalline anisotropy", "settings": {"functional": "r2SCAN", "self-consistent": false}}, "method": {"name": "magnetocrystalline anisotropy, for the crystal as relaxed in r²SCAN", "program": "dft"}, "notes": ["The remaining notes are on the crystal's structure and ground state.", "r²SCAN puts the magnetic metals Cr, Fe and Co too low in energy beside many of their compounds, so one that has been made can seem unstable, most of all where that element is among its competing phases.", "A non-collinear magnetic order, of which none was calculated, may be lower.", "r²SCAN can give a metal moments that are too large, or that the real one lacks, and can choose the wrong order.", "r²SCAN's large moments on Cr made several metals' volumes over 5% too large in our tests."], "caution": "The crystal's structure or ground state is in some doubt; see the notes after the results.", "structure": {"cell": {"a": 9.484, "c": 4.594}, "sites": [["Cr", "8g", 0.0325, 0.1378, 0.259], ["Cr", "8g", 0.0782, 0.6071, 0.4944], ["Cr", "8g", 0.1666, 0.7157, 0.0235], ["P", "8g", 0.0482, 0.2027, 0.7572]], "relaxed_in": "r²SCAN", "starting_structure": "a calculated one from the Materials Project"}, "ground_state": {"method": "r²SCAN", "program": "dft", "energy_above_hull_meV_per_atom": 49, "magnetic_order": "antiferromagnetic"}, "notes_on_the_results": {"notes": ["The anisotropy is not settled, since the spins' response to spin–orbit coupling comes out unstable. An unstable response may be the method's fault, or the calculated collinear order may be no minimum.", "The remaining notes are on the crystal's structure and ground state.", "In its magnetic order, a distortion shifts atoms by up to 0.04 Å, which is averaged out in the structure that is given."]}, "run_times": {"this_calculation": ["r²SCAN single point with force-theorem magnetic anisotropy, stopped by an error, 3 runs (16 atoms, 192 k-points, spin-polarised): 2.4 to 8.9 min each on 16 vCPUs, summing to 16 min."]}}